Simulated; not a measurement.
{"formula": "Ba2HgSbP", "space_group": "P2_1/m", "property": "orbital make-up of the electronic states", "method": {"name": "r²SCAN+rVV10, with Löwdin's projections of the states", "program": "our DFT code", "known_error": "In our tests on 61 crystals, our DFT code and VASP agreed within 0.05 eV on a centre and 1 point on a share nine times in ten, but another choice of orbitals often changes a share by 10 to 60% of itself, and typically moves a centre by 0.1 eV, or by 0.3 for an early metal's d and 0.7 for a metal's p."}, "notes": ["Our DFT code projects the states on free atoms' orbitals, made orthogonal by Löwdin's method, and our own script averages over energy, so counts and shares are approximate.", "A shell's centre is the mean energy of the middle 80% of its filled states, over all its element's atoms, and its marks are the means around their 10% and 90% points. Its count includes its share of the bonds, so a formally empty shell has one too.", "Energies are from the valence-band top, and states are counted down to −17 eV. A shell may have gaps between its marks, so its centre is a mean and needn't be a level. Weight in a distant band can pull a mark far out, and the centre too.", "The shares of the highest filled and the lowest empty state are means over any states that are degenerate with them. Those within 0.3 eV can differ, since a flatter band nearby can outweigh that state.", "The rest of the states lies in shells that aren't named, such as most elements' outer s, or in no orbital, as between the atoms. Most metals' empty p shells aren't projected on, so their neighbours' counts and shares take in part of that weight.", "The empty d shell of Ba is projected on for the shares, and not for the counts.", "The d shell of Ba is wide enough to take in part of the neighbours' states, so its weight in the filled states can be too high.", "These states are calculated without spin–orbit coupling, which would split Ba 5p, Hg 5d and Sb 5p."], "caution": "The crystal's structure or ground state is in some doubt; see the notes after the results.", "values": {"filled_shells": {"Ba 5p": {"electrons_per_atom": 6.0, "centre_eV": -13.65, "lower_mark_eV": -13.9, "upper_mark_eV": -13.2}, "Hg 5d": {"electrons_per_atom": 9.9, "centre_eV": -7.66, "lower_mark_eV": -8.6, "upper_mark_eV": -7.3}, "Sb 5s": {"electrons_per_atom": 1.8, "centre_eV": -9.0, "lower_mark_eV": -9.8, "upper_mark_eV": -5.9}, "Sb 5p": {"electrons_per_atom": 4.6, "centre_eV": -1.86, "lower_mark_eV": -4.7, "upper_mark_eV": -0.9}, "P 3p": {"electrons_per_atom": 4.8, "centre_eV": -1.64, "lower_mark_eV": -4.6, "upper_mark_eV": -0.9}}, "shares_within_0.3_eV_of_the_valence_band_top_percent": {"Sb 5p": 47, "P 3p": 35, "Ba 5d": 7, "Hg 5d": 4, "Sb 5s": 1, "the rest": 5}, "shares_within_0.3_eV_of_the_conduction_band_bottom_percent": {"Ba 5d": 71, "P 3p": 4, "Sb 5p": 4, "Hg 5d": 1, "the rest": 20}, "shares_of_the_highest_filled_state_percent": {"Sb 5p": 51, "P 3p": 38, "Hg 5d": 4, "Ba 5d": 1, "the rest": 5}, "shares_of_the_lowest_empty_state_percent": {"Ba 5d": 73, "P 3p": 3, "Sb 5p": 1, "Hg 5d": 1, "the rest": 21}}, "structure": {"cell": {"a": 7.942, "b": 4.709, "c": 9.798, "beta": 106.19}, "sites": [["Ba", "2e", 0.1886, 0.25, 0.3957], ["Ba", "2e", 0.2311, 0.25, 0.9714], ["Hg", "2e", 0.5169, 0.25, 0.7357], ["Sb", "2e", 0.6921, 0.25, 0.303], ["P", "2e", 0.8397, 0.25, 0.8256]], "relaxed_in": "r²SCAN+rVV10", "starting_structure": "a calculated one from the Alexandria database"}, "ground_state": {"method": "r²SCAN+rVV10", "program": "our DFT code", "energy_above_hull_meV_per_atom": 12, "magnetic_order": "none"}, "notes_on_the_results": {"notes": ["The highest energy at which Ba 5p holds most of the states is −13.35 eV, and the next band begins 3.00 eV above that.", "The remaining notes are on the crystal's structure and ground state.", "In r²SCAN+rVV10, a gap as narrow as this crystal's is often half the real one, or less."]}, "run_times": {"this_property": ["Our DFT code, r²SCAN+rVV10 single point with density of states, 2 runs (10 atoms, 72 k-points, 576-point k-mesh for the density of states): 39 to 42 s each on 16 vCPUs (Intel Xeon).", "Of these, the runs added for the analysis of the shells (methods run: r²SCAN+rVV10) used 11 vCPU-minutes.", "Of these, the runs added for the analysis of the band edges (methods run: r²SCAN+rVV10) used 10 vCPU-minutes.", "A calculation may also rest on runs that weren't added for it."]}}